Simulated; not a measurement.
{"step": "AlFI2* → AlI2* + F*", "face": "NiAl(100)", "about": "Part of a network of reactions for the thermal atomic layer deposition of NiAl on itself. The slab was cut from the crystal at rev-vdW-DF2's lattice (a = 2.881 Å), and is 8.6 Å thick, with its lowest 57% of atoms held and Al outermost. In rev-vdW-DF2 its surface energy is 26% above that of the lowest face that was tried, (110), at chemical potentials midway between those of the film's equilibria with its two neighbouring solids. In rev-vdW-DF2's tests of this slab with Cl, CO and an adatom, a finer k-mesh than the energies' moved an energy of adsorption by up to 0.02 eV (1.4%), a wider cell (where the site was the same) by 0.007 eV (0.4%), and more held layers by 0.03 eV (1.9%), where the percentages are of those energies' mean size.", "method": "Plane-wave PAW DFT in our DFT code. rev-vdW-DF2 made the structures and vibrations, from starts that learned potentials proposed, and r²SCAN+rVV10, optB88-vdW and RPBE are single points on those structures. optB88-vdW is close kin to rev-vdW-DF2, so their agreement shows little, and RPBE has no dispersion, so it binds large fragments too weakly. A star marks what is adsorbed. Each fragment is alone in its cell on a clean face, where a film that grows is crowded and rough. Energies are electronic, with no zero-point energy unless they say so. The slab is Al48Ni36, with its lowest 48 atoms held, in a cell of 1.00 nm² by 27.5 Å, with a dipole correction. Its k-mesh is 2×2 shifted for structures and 3×3 shifted for energies, which are extrapolated from a Gaussian smearing of 0.2 eV. Each energy had a search for lower electronic states. rev-vdW-DF2's also tested for a magnet, and the other methods have spin only where it found one. Wavenumbers are with the slab held still, so by the reduced mass the stretch of a bond to one of its atoms is too low, by up to about half where that atom is much the lighter. Reactants and products are each at their lowest found, and apart, from runs that aren't among those timed here. Free molecules and solids were relaxed in rev-vdW-DF2 too, in cells and meshes of their own, and each method has one cutoff for them and the slab. Atoms count as bonded within 1.22 times the sum of their covalent radii plus 0.1 Å, and hollows of different stacking aren't told apart.", "search": "The learned potential PET-MAD began 18 scans and 40 guesses with the bonds half made, and refined the lowest, which it also tried at 24 other places. Another learned potential climbed from 32 copies of the lowest tops. DFT tried 2 of the lowest paths, and a lower one may exist. Moves between sites and conformers are taken to be faster than the step. One calculator jumped between all these structures, which is the likely cause of any warning on its trajectory's energy.", "known_errors": ["Against 15 barriers of small molecules on Ru, Rh, Ir and NiAl, derived from measurements (three are those of functionals that match molecular beams, one of them RPBE), the mean absolute error was 0.41 eV (46% of the mean size) in rev-vdW-DF2, 0.50 (55%) in r²SCAN+rVV10, 0.35 (39%) in optB88-vdW and 0.16 (18%) in RPBE. On average rev-vdW-DF2 put the 7 from the gas 0.56 eV (77%) too low, the 5 splittings on the surface 0.29 eV (31%) too low and the 3 recombinations 0.28 eV (22%) too high. In rev-vdW-DF2, 29 differences between them of over 0.2 eV (0.87 on average) were 58% off, and 86% had the right sign. So rev-vdW-DF2 missed our pass mark (0.2 eV and 25%, with differences under 50% off and 85% right in sign). RPBE met it. Trends between faces are barely tested. No measured case had a halogen, a precursor or a large ligand, or was on Mo or a silicide.", "In all 26 whole reactions that were checked against tabulated enthalpies (of metal halides, carbonyls and RuO₄), all four methods put the way from the gaseous precursor to the film too far uphill, by a mean 1.6 to 1.9 eV a molecule (47% to 57% of the mean size). Their spread doesn't show this error, and how it's shared among the steps is unknown.", "A random 162 steps were searched again on PET-MAD alone, about three times as hard and from another seed. In rev-vdW-DF2 its top was over 0.1 eV lower (about 14% of a typical barrier) in 24, and that much higher in 11. Only 10 of the lower ones were converged saddles that lead to the products, and those were at most 0.5 eV lower.", "As a test of the program alone, VASP made r²SCAN+rVV10 single points on the same structures for 1099 steps of smaller fragments without spin. Its barriers differed from our DFT code's by a mean 0.004 eV (0.6% of their mean size), and by at most 0.03."], "outcome": "The top is a saddle that was converged on DFT's forces, with a negative curvature along its mode. DFT relaxations from its two sides gave the structures before and after it. Those could stop at 0.05 eV/Å, so either may be a shelf and no true minimum.", "top_above_the_reactants_eV": {"rev-vdW-DF2": 0.45, "r²SCAN+rVV10": 0.49, "optB88-vdW": 0.43, "RPBE": 0.35, "range": "0.14 eV, 33% of their mean size (0.06 eV without RPBE)"}, "top_above_the_free_molecule_eV": {"rev-vdW-DF2": -2.54, "r²SCAN+rVV10": -2.67, "optB88-vdW": -2.62, "RPBE": -1.69, "range": "0.98 eV, 41% of their mean size (0.13 eV without RPBE)", "signs": "agree"}, "rates": {"about": "By transition-state theory, at kT/h over the highest in free energy of the top and the two sides, with no tunnelling, diffusion or count of equivalent paths. Where two fragments meet, a constant is per site, and is to be multiplied by both coverages. The adsorbate's atoms vibrate harmonically on a rigid slab, with imaginary modes and those under 50 cm⁻¹ raised to that, which understates the entropy of what is loosely bound.", "°C": [200, 300, 400], "forward": {"rev-vdW-DF2_zero_point_change_to_the_top_eV": -0.02, "rev-vdW-DF2_prefactor_over_the_top_at_300_°C_per_s": "2.8e+12", "log10_rate_constant_per_s": {"rev-vdW-DF2": [7.8, 8.6, 9.2], "r²SCAN+rVV10": [7.4, 8.3, 8.9], "optB88-vdW": [8.1, 8.9, 9.4], "RPBE": [8.8, 9.5, 9.9], "range": [1.4, 1.2, 1.0], "range_without_RPBE": [0.7, 0.6, 0.5]}}, "backward": {"rev-vdW-DF2_zero_point_change_to_the_top_eV": 0.0, "rev-vdW-DF2_prefactor_over_the_top_at_300_°C_per_s": "8.0e+11", "log10_rate_constant_per_s": {"rev-vdW-DF2": [6.6, 7.5, 8.2], "r²SCAN+rVV10": [7.0, 7.9, 8.5], "optB88-vdW": [6.7, 7.6, 8.2], "RPBE": [8.3, 8.9, 9.4], "range": [1.7, 1.4, 1.2], "range_without_RPBE": [0.4, 0.4, 0.3]}}, "from_the_gas": {"about": "Of an ideal gas that is trapped at every collision, and then either leaves or takes this step, on 15 sites a nm².", "collisions_per_site_and_s_at_10_Pa": [4700.0, 4200.0, 3900.0], "log10_chance_per_collision": {"rev-vdW-DF2": [0.0, 0.0, 0.0], "r²SCAN+rVV10": [0.0, 0.0, 0.0], "optB88-vdW": [0.0, 0.0, 0.0], "RPBE": [0.0, 0.0, 0.0], "range": [0.0, 0.0, 0.0], "range_without_RPBE": [0.0, 0.0, 0.0]}}}, "in_rev-vdW-DF2": {"apart": {"AlFI2*": "Al to 1 Al; I to 1 Al (×2)", "AlI2*": "Al to 2 Al; I to 1 Al (×2)", "F*": "F to 1 Al"}, "along_the_path": {"before": {"eV_against_the_top_on_the_structures_mesh": -0.21, "parting_Al1–F2_Å": 1.91, "bonded": "Al to 3 Al; F to 1 Al; I to 1 Al"}, "top": {"eV_against_the_top_on_the_structures_mesh": 0.0, "parting_Al1–F2_Å": 2.72, "bonded": "Al to 2 Al; F to 1 Al; I to 1 Al"}, "after": {"eV_against_the_top_on_the_structures_mesh": -0.04, "parting_Al1–F2_Å": 3.55, "bonded": "Al to 2 Al; F to 1 Al; I to 1 Al"}}, "at_the_top": {"bonds_to_the_slab_Å": {"Al1–Al(s)": [2.64, 2.66], "F2–Al(s)": [1.72], "I4–Al(s)": [2.69]}, "own_bonds_Å": {"Al1–I3": 2.51, "Al1–I4": 2.84}, "bader_charge_e": -1.46, "bader_charges_e": {"Al1": 0.86, "F2": -0.93, "I3": -0.7, "I4": -0.69}, "work_function_eV": {"clean": 4.22, "with_it": 4.97}, "largest_move_of_a_slab_atom_Å": 0.1, "wavenumbers_cm-1": "61i 20 25 40 58 81 100 117 154 185 369 514", "structure_Å": "Al1 0.00 0.00 2.21; F2 -1.00 2.49 1.80; I3 1.07 -0.17 4.48; I4 -2.79 -0.01 2.71; Al(s) -0.34 -1.48 0.05; Al(s) 1.24 0.92 0.05; Al(s) -1.17 2.56 0.09; Al(s) -2.80 0.14 0.03"}}, "notes": ["No barrier was sought between the gas and its adsorbed state."], "run_times": ["a search for a fragment's poses with the learned potential PET-MAD (88 atoms): 355 s on 16 vCPUs (Intel Xeon).", "a search for a step's saddles with the learned potential PET-MAD (88 atoms): 961 s on 16 vCPUs (Intel Xeon).", "rev-vdW-DF2 search for a saddle and its ends in our DFT code, with the learned potential PET-MAD choosing the steps (88 atoms): 743 s on 16 vCPUs (Intel Xeon).", "rev-vdW-DF2 relaxation of a slab in our DFT code (84 atoms): 53 s on 16 vCPUs (Intel Xeon).", "rev-vdW-DF2 single point on a slab in our DFT code, with a search for lower electronic states, 3 runs (84 to 88 atoms): 37 to 501 s each on 16 vCPUs (AMD EPYC, Intel Xeon).", "r²SCAN+rVV10 single point on a slab in our DFT code, with a search for lower electronic states, 2 runs (84 to 88 atoms): 130 to 342 s each on 16 vCPUs (AMD EPYC, Intel Xeon).", "optB88-vdW single point on a slab in our DFT code, with a search for lower electronic states, 2 runs (84 to 88 atoms): 73 to 111 s each on 16 vCPUs (Intel Xeon).", "RPBE single point on a slab in our DFT code, with a search for lower electronic states, 2 runs (84 to 88 atoms): 35 to 44 s each on 16 vCPUs (AMD EPYC, Intel Xeon).", "searches for saddles and their ends with a learned potential, and not DFT (88 atoms): 26 s on one shared H100.", "rev-vdW-DF2 force constants of an adsorbate by finite differences in our DFT code (88 atoms): 210 s on 16 vCPUs (AMD EPYC)."]}